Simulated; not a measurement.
{"formula": "(NH4)2Zn2P6O18·8H2O", "space_group": "P-1", "property": "spin–orbit splittings at the band edges", "method": {"name": "r²SCAN with spin–orbit coupling", "program": "dft", "known_error": "In our tests on 11 semiconductors with no atom heavier than tellurium, r²SCAN's split-off energies were typically 5% under the measured ones (in Carrier and Wei, arXiv:cond-mat/0403409), while its gaps are usually too narrow, and its spin splittings have had only one test against measurement (Sakano et al., arXiv:1205.3005)."}, "notes": ["The bands, and so the gap, were made self-consistent with spin–orbit coupling, with no atom moved.", "The crystal has an inversion, which with time reversal keeps every level twofold, so no band's spins are split.", "Coordinates of k are in the reciprocal axes of the conventional cell.", "The remaining notes are on the crystal's structure and ground state.", "The gap in r²SCAN+rVV10 is typically 20 to 30% too narrow, by our tests."], "structure": {"cell": {"a": 7.231, "b": 8.606, "c": 10.27, "alpha": 71.25, "beta": 75.68, "gamma": 68.48}, "sites": [["N", "2i", 0.126, 0.2104, 0.5803], ["H", "2i", 0.0276, 0.7478, 0.3937], ["H", "2i", 0.1843, 0.3046, 0.5767], ["H", "2i", 0.1651, 0.1763, 0.4874], ["H", "2i", 0.1966, 0.6597, 0.0602], ["H", "2i", 0.1857, 0.1019, 0.6558], ["H", "2i", 0.2664, 0.5434, 0.3061], ["H", "2i", 0.3394, 0.8207, 0.8087], ["H", "2i", 0.3346, 0.771, 0.0427], ["H", "2i", 0.3785, 0.8436, 0.4375], ["H", "2i", 0.3817, 0.6809, 0.2619], ["H", "2i", 0.4291, 0.78, 0.5898], ["H", "2i", 0.4874, 0.1076, 0.2847], ["Zn", "1a", 0, 0, 0], ["Zn", "1h", 0.5, 0.5, 0.5], ["P", "2i", 0.0732, 0.5284, 0.7581], ["P", "2i", 0.137, 0.1137, 0.2245], ["P", "2i", 0.3031, 0.223, 0.9321], ["O", "2i", 0.0611, -0.0045, 0.1898], ["O", "2i", 0.0535, 0.7186, 0.7613], ["O", "2i", 0.1286, 0.4921, 0.2214], ["O", "2i", 0.1758, 0.4247, 0.8967], ["O", "2i", 0.2017, 0.1251, 0.8934], ["O", "2i", 0.2408, 0.0535, 0.349], ["O", "2i", 0.2202, 0.4852, 0.6343], ["O", "2i", 0.2342, 0.76, -0.0017], ["O", "2i", 0.287, 0.1871, 0.0963], ["O", "2i", 0.3209, 0.6069, 0.3435], ["O", "2i", 0.3898, 0.8718, 0.7133], ["O", "2i", 0.4623, 0.7464, 0.5005], ["O", "2i", 0.4815, 0.7993, 0.1256]], "relaxed_in": "r²SCAN+rVV10", "starting_structure": "a measured one from the Crystallography Open Database"}, "values": {"r²SCAN_gap_without_the_coupling_eV": 5.65, "r²SCAN_gap_with_the_coupling_eV": 5.65, "valence_top_at": "zone-boundary point k = (0, 0.5, 0.5)", "conduction_bottom_at": "Γ", "valence_spin_splitting_meV": 0, "valence_spin_splitting_coefficient_α_eV_Å": 0, "conduction_spin_splitting_meV": 0, "conduction_spin_splitting_coefficient_α_eV_Å": 0}, "ground_state": {"method": "r²SCAN+rVV10", "program": "dft", "energy_above_hull_meV_per_atom": 23, "magnetic_order": "none"}, "notes_on_the_results": {"notes": ["Without the coupling, neither edge is a threefold level that lies clear of the other bands, so no split-off energy is given."]}, "run_times": {"this_property": ["r²SCAN single point, 2 runs (60 atoms): 8 s (18 k-points) and 23 s (75 k-points) on 16 vCPUs (AMD EPYC).", "r²SCAN single point with band energies, 3 runs (60 atoms, 18 k-points): from 13 s (bands at 15 k-points) to 62 s (bands at 93 k-points) on 16 vCPUs, summing to 92 s.", "r²SCAN+SOC single point with band energies (60 atoms, 18 k-points, with a search for the band edges over many further k-points): 35 s on 16 vCPUs (AMD EPYC).", "Together these used 42 vCPU-minutes."]}}